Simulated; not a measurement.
{"formula": "Mn2CrS6", "space_group": "C2/m", "property": "plasma frequency and Fermi velocity", "method": {"name": "r²SCAN+rVV10", "program": "The DFT code and BoltzTraP2 26.3.1", "known_error": "In our tests on 28 metals, its plasma frequencies missed the measured ones by 13% in the median and were mostly too high, most of all in the magnets Fe and FeSn, at 1.7 and 2.6 times the measured."}, "notes": ["BoltzTraP2 interpolated the bands from 348 irreducible k-points. The sums over the Fermi surface are at 300 K, without spin–orbit coupling. The plasma frequency is Drude's, unscreened. All electrons are taken to have one mean free path λ, which isn't calculated. Correlations that make electrons heavier are left out.", "These are the figures of the magnetic order that is given, and can change much with that order.", "The remaining notes are on the crystal's structure and ground state.", "Without a U, r²SCAN+rVV10 can turn an insulating sulfide or selenide with moments into a metal, as r²SCAN did GaV₄S₈ in our tests, though most such metals had no gap in HSE06 either.", "r²SCAN+rVV10 can give a metal moments that are too large, or that the real one lacks, and can choose the wrong order."], "values": {"plasma_frequency_eV": 1.64, "rms_fermi_velocity_1e5_m_per_s": 2.52, "resistivity_times_mean_free_path_1e-16_ohm_m2": 49.2, "lowest_plasma_frequency_eV": 1.17, "highest_plasma_frequency_eV": 2.19, "resistivity_times_mean_free_path_along_best_axis_1e-16_ohm_m2": 27.4, "resistivity_times_mean_free_path_along_worst_axis_1e-16_ohm_m2": 99.9, "spin_polarisation_of_current_percent": 65}, "structure": {"cell": {"a": 14.836, "b": 3.344, "c": 6.859, "beta": 104.89}, "sites": [["Mn", "4i", 0.3339, 0, 0.6666], ["Cr", "2a", 0, 0, 0], ["S", "4i", 0.1653, 0, 0.096], ["S", "4i", 0.1698, 0, 0.5728], ["S", "4i", 0.4956, 0, 0.7538]], "relaxed_in": "r²SCAN+rVV10", "starting_structure": "a calculated one from the Alexandria database"}, "ground_state": {"method": "r²SCAN+rVV10", "program": "dft", "energy_above_hull_meV_per_atom": 48, "magnetic_order": "ferromagnetic"}, "notes_on_the_results": {"notes": ["The plasma frequency is 2.19 eV along b, 1.37 at 28° from [101] and 1.17 at 13° from [10−1], with a root mean square of 1.64.", "The resistivity times λ is 27.4 × 10⁻¹⁶ Ω m² along b, 69.1 at 27° from [101] and 99.9 at 14° from [10−1], with a harmonic mean of 49.2.", "The mean plasma frequency is 1.49 eV for the majority spin and 0.68 eV for the minority spin, which add in squares. In these sums the two spins have 0.24 and 0.05 states per eV and atom, with root-mean-square velocities of 2.53 and 2.44 × 10⁵ m/s. With one relaxation time, the current's spin polarisation is 65%, in favour of the majority spin."]}, "run_times": {"this_property": ["r²SCAN+rVV10 single point with band energies, 3 runs (9 atoms, 640 k-points, spin-polarised): from 31 s (bands at 144 k-points) to 43 s (bands at 320 k-points) on 16 vCPUs (AMD EPYC), summing to 1.8 min.", "BoltzTraP2, band interpolation and Boltzmann transport, 2 runs (9 atoms, 8 bands): 5 s (144 irreducible k-points) and 6 s (348 irreducible k-points) on 4 vCPUs (AMD EPYC).", "Together these used 30 vCPU-minutes."]}}